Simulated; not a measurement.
{"film": "amorphous In–Ga–Zn oxide (In:Ga:Zn = 1:1:4)", "defect": "an oxygen vacancy", "method": "Plane-wave PAW DFT in VASP 6.6.1, with the potentials In_d, Ga_d_GW, Zn, O and H, at 450 eV, in a periodic amorphous cell of about 72 metal atoms, made self-consistent at the one k-point (¼, ¼, ¼). Each run begins with a rough one in PBEsol, which in a charged cell gives a BRMIX warning, as it starts from neutral atoms. Every run is a single point at a structure that r²SCAN relaxed in our DFT code, in a cell that a learned potential had quenched. A defect's structure is a minimum from a search about one site. It needn't be the lowest there, nor its charge the stable one. The cell has one defect for about 100 O, and a uniform background cancels any charge. Its O are matched to the perfect film's by the least movement, which also names any vacant site, and a distance from the defect is from the nearest of that site and its H. The O K edge is the absorption of X-rays by one O's 1s electron, in the dipole approximation, as the mean of three polarisations. The cell is made self-consistent, without spin, with a whole 1s electron or half of one taken from that O and from the cell, in the meta-GGA r²SCAN or LAK. With that density held, the empty levels are found at four special k-points. A line's energy is its level, plus the cost in total energy of the whole hole in the same functional, plus one constant for each method, which puts crystalline ZnO's highest peak at 537.6 eV, the median of seven published spectra, which span 1.1 eV. Lines are Gaussians, 1 eV wide at half height, and there are no vibrations or excitations of a second electron. Everything is for 528 to 548 eV. The edge is where the cross-section first reaches 0.25 Mb, the mean energy is weighted by it, and a peak is a maximum that stands out by 3% of the highest. An initial-state shift is the depth of r²SCAN's 1s level with no hole, less the mean in the perfect cell. For that, the levels of the half of the atoms that lie furthest from the defect are aligned with the perfect cell's. The O is the hydroxyl's, or at a vacancy the one within 4 Å whose level the vacancy changes most, up or down. It's compared with the O at the same site of the perfect film. A film's spectrum would be the mean over all its O. In, Ga and Zn count as bonded to O within 2.65, 2.35 and 2.5 Å, and to H within 2.45, 2.2 and 2.25, and H to O within 1.3.", "film's_making": "The film is modelled by 6 cubic, periodic and stoichiometric cells of 156 atoms, with no surface and no hydrogen of their own. A learned potential cooled each from a melt, at 10 K/ps from 1,900 to 700 K, at no pressure. 2 more of this film's cells were dropped for beginning to crystallise. r²SCAN relaxed the cells to zero pressure, though a cube keeps a shear stress of about 1 GPa, and aged them: it put a vacancy (neutral, and +2) or a proton at each O, or a hydride beside each metal atom, relaxed, undid that and relaxed again, and kept any form that was over 0.04 eV lower with no O–O or metal–metal bond. A wider search can still find lower ones. A sputtered or ALD film isn't made so, and its structure may differ.", "known_errors": "At three sites in r²SCAN with a whole hole, a 3×3×3 mesh in place of the four k-points changed the cross-section by 1% on average, and moved the edge and peaks by at most 0.1 eV, though a faint peak can come or go. No larger cell was tried, and no second code has repeated a spectrum.", "lab_check": "Six measured peaks of crystalline β-Ga₂O₃, In₂O₃ and Mg(OH)₂ were compared with our nearest ones. On the scale that we had fixed beforehand, from the highest peaks of ZnO and MgO, r²SCAN's with a whole hole were 1.0 eV off on average, or 30% of the peaks' spacing, which misses our bar of 15%. That matched different peaks of MgO, so after seeing the spectra we set the scale here on ZnO alone. On it the miss is 0.5 eV (15%) with a whole hole in either functional, which is no fresh test. Half a hole does as well on the oxides, but gives no separate first peak in the hydroxide. The heights weren't checked, and we found no measured spectrum of a film like these or of a defect.", "series": "O K edges: oxygen vacancies in amorphous In–Ga–Zn oxide (In:Ga:Zn = 1:1:4)", "cell": {"name": "cell 4, site 133", "atoms_with_no_defect": "In12 Ga12 Zn48 O84", "side_Å": 12.52, "film's_density_g/cm³": 5.7}, "charge": "0", "metals_about_the_vacant_site_in_the_perfect_film": "Zn4", "atoms_within_4_Å_of_the_defect_or_described_below,_by_their_numbers_in_this_cell,_xyz_in_Å": "the vacant site: 0.00 0.00 0.00; Zn 56: 0.45 -0.98 1.03; Zn 63: -0.45 1.36 1.06; Zn 48: -1.72 -0.82 0.04; O 106: 2.25 -1.33 0.49; Zn 33: 2.69 0.07 -0.83; O 110: 0.41 -1.77 -2.39; O 104: -1.12 -2.85 0.15; O 138: 0.76 2.89 0.89; O 108: -2.71 -0.51 -1.60; O 134: 1.07 -1.02 2.90; Zn 64: -1.26 -0.82 -2.94; Zn 49: 0.47 -3.18 -0.99; O 133: -2.25 2.30 1.04; O 99: 2.53 1.93 -1.23; O 124: -2.99 -0.75 1.55; Zn 67: 0.92 3.19 -1.03; O 83: -0.49 1.62 3.07; In 3: 3.17 -0.26 2.12; Ga 13: 0.02 0.11 3.92; O 152: -2.43 2.56 -1.81", "O": "atom 124", "is": "the most changed O within 4 Å", "neighbours_(and_how_many_O_each_metal_has)": "Ga at 1.90 Å (4 O), Zn at 1.94 Å (4 O), Zn at 1.98 Å (3 O), Zn at 2.06 Å (4 O)", "from_the_defect_Å": 3.45, "in_the_perfect_film": "Ga at 1.84 Å (4 O), Zn at 1.91 Å (4 O), Zn at 1.94 Å (4 O)", "moved_from_there_Å": 0.34, "initial-state_shift_in_r²SCAN_eV": 0.17, "of_which_the_change_from_the_perfect_film_eV": 0.53, "absorption_in_the_perfect_film": {"cross-section_in_Mb_at_every_0.5_eV_from_528_eV": {"r²SCAN, whole hole": "0.00 0.00 0.00 0.00 0.00 0.01 0.04 0.12 0.23 0.37 0.50 0.62 0.75 0.83 0.89 0.84 0.91 1.12 1.24 1.09 0.81 0.68 0.69 0.60 0.45 0.39 0.41 0.42 0.39 0.38 0.39 0.40 0.41 0.38 0.33 0.30 0.30 0.33 0.35 0.36 0.37", "r²SCAN, half a hole": "0.00 0.00 0.00 0.00 0.01 0.04 0.09 0.16 0.24 0.35 0.45 0.57 0.68 0.78 0.78 0.76 0.86 1.13 1.44 1.36 1.07 1.01 1.00 0.79 0.60 0.58 0.59 0.55 0.49 0.48 0.51 0.54 0.50 0.42 0.36 0.35 0.37 0.39 0.40 0.40 0.42", "LAK, whole hole": "0.00 0.00 0.00 0.00 0.00 0.01 0.05 0.13 0.24 0.37 0.49 0.60 0.72 0.82 0.89 0.82 0.89 1.09 1.21 1.05 0.77 0.66 0.67 0.58 0.43 0.38 0.40 0.41 0.38 0.37 0.38 0.38 0.39 0.37 0.32 0.30 0.30 0.32 0.34 0.36 0.37"}, "peaks_in_eV_(and_Mb)": {"r²SCAN, whole hole": "535.0 (0.89), 537.0 (1.24)", "r²SCAN, half a hole": "537.1 (1.46), 543.5 (0.54)", "LAK, whole hole": "534.9 (0.89), 537.0 (1.21)"}, "edge_eV": {"r²SCAN, whole hole": 532.06, "r²SCAN, half a hole": 532.06, "LAK, whole hole": 532.04}, "mean_energy_eV": {"r²SCAN, whole hole": 538.6, "r²SCAN, half a hole": 538.94, "LAK, whole hole": 538.6}}, "absorption_with_the_defect": {"cross-section_in_Mb_at_every_0.5_eV_from_528_eV": {"r²SCAN, whole hole": "0.00 0.00 0.00 0.00 0.00 0.00 0.02 0.07 0.16 0.28 0.35 0.44 0.59 0.74 0.87 0.94 1.05 1.20 1.33 1.36 1.15 0.83 0.66 0.58 0.49 0.44 0.42 0.43 0.43 0.44 0.46 0.45 0.39 0.36 0.35 0.31 0.28 0.26 0.24 0.22 0.23", "r²SCAN, half a hole": "0.00 0.00 0.00 0.00 0.01 0.02 0.06 0.13 0.22 0.27 0.33 0.41 0.52 0.65 0.73 0.78 0.88 1.10 1.47 1.70 1.51 1.16 0.96 0.82 0.69 0.61 0.59 0.59 0.57 0.60 0.60 0.55 0.51 0.48 0.42 0.37 0.33 0.29 0.27 0.25 0.27", "LAK, whole hole": "0.00 0.00 0.00 0.00 0.00 0.01 0.03 0.08 0.18 0.28 0.33 0.43 0.56 0.72 0.85 0.92 1.04 1.18 1.31 1.32 1.09 0.78 0.61 0.54 0.47 0.43 0.41 0.42 0.42 0.42 0.45 0.43 0.38 0.35 0.34 0.31 0.27 0.26 0.23 0.22 0.22"}, "peaks_in_eV_(and_Mb)": {"r²SCAN, whole hole": "537.3 (1.38), 543.1 (0.47)", "r²SCAN, half a hole": "537.5 (1.71)", "LAK, whole hole": "537.2 (1.34)"}, "edge_eV": {"r²SCAN, whole hole": 532.37, "r²SCAN, half a hole": 532.27, "LAK, whole hole": 532.33}, "mean_energy_eV": {"r²SCAN, whole hole": 538.65, "r²SCAN, half a hole": 539.01, "LAK, whole hole": 538.62}}, "change_from_the_perfect_film_eV": {"edge": {"r²SCAN, whole hole": 0.3, "r²SCAN, half a hole": 0.22, "LAK, whole hole": 0.29}, "mean energy": {"r²SCAN, whole hole": 0.05, "r²SCAN, half a hole": 0.07, "LAK, whole hole": 0.02}}, "run_times": ["r²SCAN ground state, with core levels and field gradients, in VASP, 2 runs (155 to 156 atoms): 579 to 666 s each on 16 vCPUs (AMD EPYC).", "r²SCAN single point with a core hole, and its absorption at that density, in VASP, 2 runs (155 to 156 atoms): 1,645 to 2,160 s each on 16 vCPUs (AMD EPYC).", "r²SCAN single point with half a core hole, and its absorption at that density, in VASP, 2 runs (155 to 156 atoms): 1,981 to 2,417 s each on 16 vCPUs (AMD EPYC).", "LAK single point with a core hole, and its absorption at that density, in VASP, 2 runs (155 to 156 atoms): 1,425 to 2,888 s each on 16 vCPUs (AMD EPYC).", "LAK ground state, with core levels and field gradients, in VASP, 2 runs (155 to 156 atoms): 446 to 518 s each on 16 vCPUs (Intel Xeon)."]}